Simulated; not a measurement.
{"series": "Films of YC2 (space group I4/mmm) with diffuse faces", "what_changes": "the face and the current's direction", "about": "These values are gathered from the members' own records, and the series may have further members that aren't given here. A pair of members is compared in the methods that have both. The methods disagree on it if two put it in opposite orders, each by more than any stated margin, and it's otherwise too close to tell if one is within that margin. Signs are counted likewise. A percentage is null where the mean size is within the margin. Agreement between methods doesn't show that they're right.", "quantities": [{"quantity": "the resistivity at 10 nm and 295 K, in µΩ cm", "methods_and_checks": ["Plane-wave PAW DFT, on perfect crystals, each at its functional's own 0 K lattice. Each film or square line is a flawless single crystal at 295 K, with the bulk's bands, and with walls that are assumed to scatter every electron diffusely. Grain boundaries, liners, surface states and confinement are left out, so the narrowest widths only show that model's limit. It's solved in the relaxation-time approximation, in which each state takes the transport time of the nearest patch of the Fermi surface in the bulk's full Boltzmann solution for scattering by phonons. A mean is over 192 evenly spread orientations, as for long grains in series. This model passed its lab check on elemental metals' films. With diffuse faces the main method differed from 16 measured rises in resistivity of thin single-crystal films, of 6 elemental metals and nearly all from one laboratory, by 39% on average (12 too low), where our limit for passing is 50%, and gave about half of the one magnet's. It differed from 12 less certain values by a factor of 1.5 on average. An earlier study of this model missed a stricter limit on more films. Lines are unchecked. No compound has a firm check. The indices count a conventional cell whose a, b and c are 3.68, 3.68 and 6.18 Å."], "members": [{"member": "(001), with the current along [100]", "r²SCAN": 24.0, "PBEsol": 20.7, "RPBE": 27.4, "r²SCAN with spin–orbit coupling": 24.0}, {"member": "(001), with the current at right angles to [100]", "r²SCAN": 24.0, "PBEsol": 20.7, "RPBE": 27.4, "r²SCAN with spin–orbit coupling": 24.0}, {"member": "(100), with the current along [010]", "r²SCAN": 25.7, "PBEsol": 22.5, "RPBE": 29.0, "r²SCAN with spin–orbit coupling": 25.7}, {"member": "(100), with the current at right angles to [010]", "r²SCAN": 13.1, "PBEsol": 12.5, "RPBE": 15.1, "r²SCAN with spin–orbit coupling": 13.2}, {"member": "(110), with the current along [1-11]", "r²SCAN": 16.3, "PBEsol": 14.8, "RPBE": 18.9, "r²SCAN with spin–orbit coupling": 16.3}, {"member": "(110), with the current at right angles to [1-11]", "r²SCAN": 17.7, "PBEsol": 15.9, "RPBE": 20.5, "r²SCAN with spin–orbit coupling": 17.7}, {"member": "(101), with the current along [010]", "r²SCAN": 25.3, "PBEsol": 22.1, "RPBE": 28.7, "r²SCAN with spin–orbit coupling": 25.4}, {"member": "(101), with the current at right angles to [010]", "r²SCAN": 16.3, "PBEsol": 15.0, "RPBE": 18.7, "r²SCAN with spin–orbit coupling": 16.3}, {"member": "(111), with the current along [1-10]", "r²SCAN": 21.5, "PBEsol": 18.7, "RPBE": 25.0, "r²SCAN with spin–orbit coupling": 21.5}, {"member": "(111), with the current at right angles to [1-10]", "r²SCAN": 15.2, "PBEsol": 14.1, "RPBE": 17.4, "r²SCAN with spin–orbit coupling": 15.2}], "agreement": {"margin": 0.2, "all methods": {"on_each_member's_sign": {"agree": 10, "disagree": 0}, "on_each_pair's_order": {"agree": 43, "disagree": 0, "too_close_to_tell": 2}}, "PBEsol against r²SCAN": {"on_each_member's_sign": {"agree": 10, "disagree": 0}, "on_each_pair's_order": {"agree": 43, "disagree": 0, "too_close_to_tell": 2}, "mean_difference": -2.21, "mean_absolute_difference_as_percent_of_the_mean_size": 11.1, "mean_absolute_difference_in_changes_between_members_as_percent_of_their_mean_size": 22.2}, "RPBE against r²SCAN": {"on_each_member's_sign": {"agree": 10, "disagree": 0}, "on_each_pair's_order": {"agree": 43, "disagree": 0, "too_close_to_tell": 2}, "mean_difference": 2.9, "mean_absolute_difference_as_percent_of_the_mean_size": 14.6, "mean_absolute_difference_in_changes_between_members_as_percent_of_their_mean_size": 11.9}, "r²SCAN with spin–orbit coupling against r²SCAN": {"on_each_member's_sign": {"agree": 10, "disagree": 0}, "on_each_pair's_order": {"agree": 43, "disagree": 0, "too_close_to_tell": 2}, "mean_difference": 0.02, "mean_absolute_difference_as_percent_of_the_mean_size": 0.1, "mean_absolute_difference_in_changes_between_members_as_percent_of_their_mean_size": 0.6}}}]}